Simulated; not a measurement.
{"step": "Mo(CH2CHCHCH2)3* → Mo(CH2CHCHCH2)2(CH2CHCHCH)* + H*", "covered_by": "CH2CHCHCH2*, 3 in the cell, or 1.7 a nm²", "face": "Mo(110)", "about": "Part of a network of reactions for the thermal atomic layer deposition of Mo on itself. The slab was cut from the crystal at rev-vdW-DF2's lattice (a = 3.149 Å), and is 6.7 Å thick, with its lowest 50% of atoms held. In rev-vdW-DF2's tests of this slab with Cl, CO and an adatom, a finer k-mesh than the energies' moved an energy of adsorption by up to 0.03 eV (1.5%), a wider cell (where the site was the same) by 0.02 eV (0.8%), and more held layers by 0.02 eV (0.9%), where the percentages are of those energies' mean size. ", "method": "Plane-wave PAW DFT in our DFT code. rev-vdW-DF2 made the structures and vibrations, from starts that learned potentials proposed, and r²SCAN+rVV10, optB88-vdW and RPBE are single points on those structures. optB88-vdW is close kin to rev-vdW-DF2, so their agreement shows little. RPBE has no dispersion, so it binds large fragments too weakly, to the slab and to each other. A star marks what is adsorbed. Energies are electronic, with no zero-point energy unless they say so. PET-MAD ran with D3 dispersion. The slab is Mo100, with its lowest 50 atoms held, in a cell of 1.75 nm² by 25 Å, with a dipole correction. Its k-mesh is 2×2 shifted for structures and 3×3 for energies, which are extrapolated from a Gaussian smearing of 0.2 eV. Each energy had a search for lower electronic states. rev-vdW-DF2's also tested for a magnet, and the other methods have spin only where it found one. In a bond or a structure the slab's atoms are marked (s) and the layer's (l), and z is from the slab's highest atom under the layer alone. Atoms count as bonded within 1.22 times the sum of their covalent radii plus 0.1 Å, and hollows of different stacking aren't told apart. Wavenumbers are with the slab held still, so by the reduced mass the stretch of a bond to one of its atoms is too low, by up to about half where that atom is much the lighter. The layer is held still too, so the stretch of a heavy atom's bond to one of its light atoms can be several times too low. The layer's copies are spectators, and whatever the equation names is added to them. Every structure has that same count, which stay whole on the slab but are arranged anew, and its energy is taken against the layer alone, as its own search arranged it, which needn't be the lowest way. What is added can squeeze the spectators into the rest of a small cell, which can cost more than on a wide face at this coverage. Only a metal atom that is added, bare or in a complex, may bond to spectators, and not if one of its ligands is their like. Any other bond to one counts as another species, and so as another step. Whether such a layer would form, or last at a process's temperature, isn't tested here. Each reactant and product is at its lowest found, in a cell of its own with the whole layer. But Mo(CH2CHCHCH2)3* was sought by landing the free molecule, so a lower form may lie behind a barrier. A path may pass through such a form, and the values still count from the given one.", "the_layer_alone_in_rev-vdW-DF2": {"copies_by_their_bonds": {"C to 1 Mo; C to 2 Mo (×2); C to 3 Mo; H to 1 Mo (×2)": 3}}, "search": "The learned potential PET-MAD began 18 scans and 40 guesses with the bonds half made, tried tops in 112 further arrangements of the spectators, and refined the lowest. A further search put DFT's top on the clean face among the spectators. Another search began from a low pose of Mo(CH2CHCHCH2)3* that DFT had relaxed. DFT tried only the lowest few paths, and a lower one may exist. Moves between sites, of the spectators too, are taken to be faster than the step.", "known_errors": ["Against 15 barriers of small molecules on Ru, Rh, Ir and NiAl, derived from measurements (three are those of functionals that match molecular beams, one of them RPBE), the mean absolute error was 0.41 eV (46% of the mean size) in rev-vdW-DF2, 0.50 (55%) in r²SCAN+rVV10, 0.35 (39%) in optB88-vdW and 0.16 (18%) in RPBE. On average rev-vdW-DF2 put the 7 from the gas 0.56 eV (77%) too low, the 5 splittings on the surface 0.29 eV (31%) too low and the 3 recombinations 0.28 eV (22%) too high. In rev-vdW-DF2, 29 differences between them of over 0.2 eV (0.87 on average) were 58% off, and 86% had the right sign. So rev-vdW-DF2 missed our pass mark (0.2 eV and 25%, with differences under 50% off and 85% right in sign). RPBE met it. Trends between faces are barely tested. No measured case had a halogen, a precursor or a large ligand, or was on Mo or a silicide.", "In all 26 whole reactions that were checked against tabulated enthalpies (of metal halides, carbonyls and RuO₄), all four methods put the way from the gaseous precursor to the film too far uphill, by a mean 1.6 to 1.9 eV a molecule (47% to 57% of the mean size). Their spread doesn't show this error, and how it's shared among the steps is unknown.", "That check is of clean faces. Among spectators only two values were checked, water's binding among O on Ru and CO's barrier to burning among O on Rh (with 0.44 of a layer, against the measured 0.5), and the mean absolute error was 0.18 eV (20% of the mean size) in rev-vdW-DF2, 0.33 (37%) in r²SCAN+rVV10, 0.18 (21%) in optB88-vdW and 0.27 (30%) in RPBE. These are too few for a pass.", "A lower arrangement may exist. A fragment that is no step's reactant has seldom had such a start.", "Of 161 random states and tops on covered faces, a search twice as long from another seed found one lower by over 0.1 eV for 29 (18%), by 1.12 eV at most, and only a higher one for 25. It found one for 1 of the 2 that had none.", "In 14 random cases with no spin in the narrower cells, VASP's r²SCAN+rVV10 gave the saddles' heights over their two ends within 0.008 eV of this program's on average (1.0% of their mean size), and 0.04 eV at worst."], "outcome": "The top is a saddle that was converged on DFT's forces, with a negative curvature along its mode. DFT relaxations from its two sides gave the structures before and after it. Those could stop at 0.05 eV/Å, so either may be a shelf and no true minimum.", "top_above_the_reactants_eV": {"covered": {"rev-vdW-DF2": 0.17, "r²SCAN+rVV10": 0.19, "optB88-vdW": 0.2, "RPBE": 0.21, "range": "0.04 eV, 21% of their mean size (0.03 eV without RPBE)"}}, "top_above_the_free_molecule_eV": {"covered": {"rev-vdW-DF2": -3.65, "r²SCAN+rVV10": -4.22, "optB88-vdW": -3.38, "RPBE": 0.14, "range": "4.36 eV, 153% of their mean size (0.84 eV without RPBE)", "signs": "differ, but only by RPBE's"}}, "rates": {"about": "By transition-state theory, at kT/h over the highest in free energy of the top and the two sides, with no tunnelling, diffusion or count of equivalent paths. Where two fragments meet, a constant is per site, and is to be multiplied by both coverages. The adsorbate's atoms vibrate harmonically on a rigid slab, with imaginary modes and those under 50 cm⁻¹ raised to that, which understates the entropy of what is loosely bound. They leave out the layer's own vibrations and the entropy of its arrangements. The products apart have no energy here, so no rise to them is counted.", "°C": [200, 300, 400], "forward": {"rev-vdW-DF2_zero_point_change_to_the_top_eV": -0.12, "rev-vdW-DF2_prefactor_over_the_top_at_300_°C_per_s": "9.2e+12", "log10_rate_constant_per_s": {"rev-vdW-DF2": [12.3, 12.5, 12.6], "r²SCAN+rVV10": [12.2, 12.4, 12.5], "optB88-vdW": [12.0, 12.3, 12.4], "RPBE": [11.9, 12.2, 12.3], "range": [0.4, 0.3, 0.3], "range_without_RPBE": [0.3, 0.2, 0.2]}}, "from_the_gas": {"about": "Of an ideal gas that is trapped at every collision, and then either leaves or takes this step, on 15 sites a nm². It assumes a free way to where the path begins, which may be a ready hole in the layer, so the real chance may be orders of magnitude lower.", "collisions_per_site_and_s_at_10_Pa": [5000.0, 4600.0, 4200.0], "log10_chance_per_collision_if_the_way_in_is_free": {"rev-vdW-DF2": [0.0, 0.0, 0.0], "r²SCAN+rVV10": [0.0, 0.0, 0.0], "optB88-vdW": [0.0, 0.0, 0.0], "RPBE": [-4.0, -4.5, -4.7], "range": [4.0, 4.5, 4.7], "range_without_RPBE": [0.0, 0.0, 0.0]}}}, "in_rev-vdW-DF2": {"apart": {"Mo(CH2CHCHCH2)3*": "Mo to 4 Mo; C to 2 Mo; H to 1 Mo (×5); C to 1 Mo (×6); C to 3 Mo (×4)"}, "along_the_path": {"before": {"eV_against_the_top_on_the_structures_mesh": -0.17, "parting_C19–H21_Å": 1.17, "bonded": "Mo to 4 Mo; C to 2 Mo; H to 1 Mo (×5); C to 1 Mo (×6); C to 3 Mo (×4)"}, "top": {"eV_against_the_top_on_the_structures_mesh": 0.0, "parting_C19–H21_Å": 1.56, "bonded": "Mo to 4 Mo; C to 2 Mo; H to 1 Mo (×4); C to 1 Mo (×6); C to 3 Mo (×4); H to 2 Mo"}, "after": {"eV_against_the_top_on_the_structures_mesh": -0.25, "parting_C19–H21_Å": 2.26, "bonded": "Mo to 4 Mo; C to 2 Mo; H to 1 Mo (×3); C to 1 Mo (×6); C to 3 Mo (×4); H to 3 Mo"}}, "at_the_top": {"bonds_to_the_slab_Å": {"Mo1–Mo(s)": [2.45, 2.54, 2.89, 2.92], "C2–Mo(s)": [2.33, 2.36], "H3–Mo(s)": [2.11], "C5–Mo(s)": [2.16], "C7–Mo(s)": [2.36, 2.48, 2.62], "H8–Mo(s)": [2.16], "C9–Mo(s)": [2.38], "C12–Mo(s)": [2.2, 2.47, 2.51], "H14–Mo(s)": [2.01], "C15–Mo(s)": [2.51], "C19–Mo(s)": [2.2], "H21–Mo(s)": [1.83, 2.03], "C22–Mo(s)": [2.39], "C25–Mo(s)": [2.35, 2.47, 2.69], "C27–Mo(s)": [2.17], "C29–Mo(s)": [2.29, 2.44, 2.66], "H30–Mo(s)": [2.13]}, "own_bonds_Å": {"C2–C5": 1.46, "C5–C7": 1.46, "Mo1–C9": 2.33, "C7–C9": 1.5, "C12–H14": 1.16, "Mo1–C15": 2.28, "C12–C15": 1.5, "Mo1–C17": 2.21, "C15–C17": 1.48, "Mo1–C19": 2.27, "C17–C19": 1.42, "Mo1–C22": 2.28, "C22–C25": 1.49, "C25–C27": 1.46, "C27–C29": 1.46}, "bader_charge_e": -3.17, "bader_charges_e": {"Mo1": 0.79, "C2": -0.38, "C5": -0.19, "C7": -0.29, "C9": -0.35, "C12": -0.45, "C15": -0.24, "C17": -0.19, "C19": -0.41, "C22": -0.38, "C25": -0.27, "C27": -0.18, "C29": -0.38}, "work_function_eV": {"the_layer_alone": 3.94, "with_it": 3.5}, "wavenumbers_cm-1": "656i 121 136 156 171 180 184 212 221 226 238 246 283 293 299 307 339 348 354 362 363 397 412 419 427 460 468 490 536 543 586 602 624 646 650 666 689 704 712 732 841 860 874 882 893 929 958 982 999 1007 1009 1022 1032 1038 1045 1070 1079 1097 1112 1123 1138 1144 1157 1200 1208 1219 1298 1307 1309 1320 1323 1326 1351 1359 1367 1503 2344 2564 2604 2783 2786 2804 2811 2875 2880 2927 2947 2953 2970 2998 3024 3027 3036", "to_the_nearest_spectators_Å": ["H13–H(l) 1.65", "H28–H(l) 1.83", "H26–C(l) 2.25"]}}, "doubts": ["The barrier to getting through the layer from the gas has no estimate here, and may be what limits this step.", "Some of these results are doubtful; see the notes after them."], "notes_on_the_results": {"doubts": ["In rev-vdW-DF2 1 of 7 starts of Mo(CH2CHCHCH2)3* on the clean face didn't stay as they were. The lowest of those became Mo(CH2CHCHCH2)2(CH2CHCHCH)* + H*, 3.44 eV above the given state, which may be short-lived."]}, "run_times": ["a search for a fragment's layers with the learned potential PET-MAD (190 atoms): 2,956 s on 16 vCPUs (AMD EPYC).", "anneals by molecular dynamics, and relaxations with a learned potential, and not DFT (130 atoms): 54 s on one shared H100.", "relaxations with a learned potential, and not DFT (130 atoms): 2 s on one shared H100.", "rev-vdW-DF2 relaxation of a slab in our DFT code, 4 runs (130 atoms): 182 to 592 s each on 16 vCPUs (AMD EPYC, Intel Xeon).", "rev-vdW-DF2 single point on a slab in our DFT code, with a search for lower electronic states, 3 runs (130 to 161 atoms): 123 to 643 s each on 16 vCPUs (AMD EPYC, Intel Xeon).", "a search for a fragment's poses with the learned potential PET-MAD (131 atoms): 1,728 s on 16 vCPUs (Intel Xeon).", "a search for a step's saddles with the learned potential PET-MAD, 4 runs (131 to 161 atoms): 695 to 2,382 s each on 16 vCPUs (AMD EPYC, Intel Xeon).", "a search for a fragment's poses among spectators with the learned potential PET-MAD (161 atoms): 463 s on 16 vCPUs (AMD EPYC).", "rev-vdW-DF2 search for a saddle and its ends in our DFT code, with the learned potential PET-MAD choosing the steps, 2 runs (161 atoms): 1,303 to 1,756 s each on 16 vCPUs (AMD EPYC, Intel Xeon).", "r²SCAN+rVV10 single point on a slab in our DFT code, with a search for lower electronic states, 2 runs (130 to 161 atoms): 268 to 441 s each on 16 vCPUs (AMD EPYC, Intel Xeon).", "optB88-vdW single point on a slab in our DFT code, with a search for lower electronic states, 2 runs (130 to 161 atoms): 149 to 257 s each on 16 vCPUs (Intel Xeon).", "RPBE single point on a slab in our DFT code, with a search for lower electronic states, 2 runs (130 to 161 atoms): 84 to 113 s each on 16 vCPUs (AMD EPYC).", "rev-vdW-DF2 force constants of an adsorbate by finite differences in our DFT code, 6 runs (161 atoms): 1,186 to 2,833 s each on 16 vCPUs (AMD EPYC, Intel Xeon)."]}